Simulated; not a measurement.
{"formula": "La3Pt4Au2", "space_group": "C2/m", "property": "Mössbauer parameters", "of": {"nucleus": "197Au"}, "method": {"name": "r²SCAN", "program": "dft", "known_error": "Those of linear gold(I) were 11 to 38% too small, and those of square-planar gold(III) up to 1.9 mm/s off, most of all where the measured one is near zero."}, "notes": ["Spin–orbit coupling is left out, which can move the gradients at and beside Pt and Au. In our tests it moved some heavy elements' by next to nothing, and Bi's in Bi₂Se₃ by over half.", "The line was fitted to shifts from −1.47 to +2.45 mm/s, so one outside that range may be further off."], "structure": {"cell": {"a": 11.794, "b": 4.245, "c": 9.26, "beta": 115.88}, "sites": [["La", "2a", 0, 0, 0], ["La", "4i", 0.3556, 0, 0.3095], ["Pt", "4i", 0.0683, 0, 0.4178], ["Pt", "4i", 0.2956, 0, 0.9494], ["Au", "4i", 0.3525, 0, 0.6943]], "relaxed_in": "r²SCAN", "starting_structure": "a calculated one from the Alexandria database"}, "values": {"sites": {"Au": {"isomer_shift_mm_per_s": null, "quadrupole_splitting_mm_per_s": 2.72, "Vzz_1e21_V_per_m2": 23.6, "asymmetry": 0.73, "Vzz_axis": "at 81° to its shortest bond (to Pt)"}}}, "ground_state": {"method": "r²SCAN", "program": "dft", "energy_above_hull_meV_per_atom": 59, "magnetic_order": "none"}, "notes_on_the_results": {"notes": ["The parameters are for atoms at rest. Velocities are for the γ ray of 77.3 keV. The splitting has the sign of eQVzz, for the ground level's tabulated quadrupole moment Q of +547 mb (Stone, IAEA, INDC(NDS)-0833, 2021).", "At Au the isomer shift comes out as +4.65 mm/s.", "By Löwdin's projections in the DFT code, Au's d orbitals hold 9.66 electrons, and dxy + dx²−y² − (dxz + dyz)/2 − dz² is −0.02, with z along the axis of Vzz. These counts move charge from anions to cations, so they compare only between sites with like neighbours, and to about 0.03 electron. A positive imbalance makes Vzz more positive, but uneven p orbitals, which aren't counted, often outweigh it.", "The isomer shift is against a source in Pt, from the density at the nucleus by a straight line that is fitted to the measured shifts of 12 sites. It misses those by nearly a fifth of their range, so the shift isn't given as a value."]}, "run_times": {"this_property": ["r²SCAN single point with electric field gradients (9 atoms, 1,920 k-points): 84 s on 16 vCPUs (Intel Xeon).", "r²SCAN single point with electric field gradients on a coarser k-mesh as a check (9 atoms, 972 k-points): 2.2 min on 4 vCPUs (Intel Xeon).", "r²SCAN single point (9 atoms, 480 k-points): 26 s on 16 vCPUs (Intel Xeon).", "Together these used 38 vCPU-minutes."]}}